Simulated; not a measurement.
{"formula": "Y2Cu3Al", "space_group": "P6_3/mmc", "property": "optical response and colour of a metal", "method": {"name": "r²SCAN", "program": "dft", "known_error": "In our tests on 21 metals, its reflectance near 633 nm missed the measured one by 4 percentage points in the median, but by 19 to 28 in copper, TiN and AuAl₂, and in an earlier test by 38 in VN."}, "notes": ["The spectrum is that of independent particles, without local fields or spin–orbit coupling. The free electrons' damping isn't calculated, but taken as 0.1 eV. The transitions between bands are smeared by 0.1 eV, and their lifetimes, which would smooth peaks and dips, are left out.", "A reflectance is a flat surface's at normal incidence, and the colour is that of its mirror reflection in daylight. They and ε are means over polarisations. The film is free-standing and has that mean ε, and the sunlight is AM1.5G. The sphere is far smaller than the wavelength, and a value for a range is a mean over photon energy. The dip is the lowest clear local minimum from 390 to 750 nm, and its place is only rough.", "r²SCAN puts the filled d bands of Cu too high, so any transitions from them begin too low, in a true metal by some tenths of an eV.", "The lowest plasmon is taken as the first energy at which ε₁ rises through zero with an ε₂ under 2, or under 5 if that zero is sharp. The strongest peak of energy loss can lie far higher. Over 8 eV ε₁ often grazes zero, so the plasmon can be many eV wide, and another zero could have counted. Its energy hasn't been tested against measurement."], "structure": {"cell": {"a": 5.397, "c": 8.334}, "sites": [["Y", "4f", "1/3", "2/3", 0.0516], ["Cu", "6h", 0.8344, 0.6688, 0.25], ["Al", "2a", 0, 0, 0]], "relaxed_in": "r²SCAN", "starting_structure": "a calculated one from the Alexandria database"}, "values": {"unscreened_plasma_energy_of_free_electrons_eV": 3.91, "least_unscreened_plasma_energy_over_polarisations_eV": 3.79, "polarisation_of_plasmon_and_onset": "none, as they are those of the mean ε", "lowest_plasmon_eV": 13.65, "interband_onset_eV": null, "reflectance_percent": {"450 nm": 60, "550 nm": 57, "633 nm": 60, "650 nm": 60}, "permittivity_at_633_nm": {"ε1": -5.6, "ε2": 20}, "dip_in_reflectance": {"wavelength_nm": 530, "reflectance_percent": 56}, "interband_ε2": {"0.5 eV": 41, "0.75 eV": 40, "1 eV": 48, "1.25 eV": 37, "1.5 eV": 25, "2 eV": 19, "3 eV": 8.6, "5 eV": 7.1}, "plasmonic_quality_−ε1/ε2_at_633_nm": 0.28, "colour_CIELAB": {"L*": 81, "a*": 2, "b*": -1, "C*": 2}, "sunlight_absorbed_by_an_opaque_piece_percent": 38, "daylight_through_a_10_nm_film_percent": 24, "width_of_hyperbolic_range_eV": 0.0, "absorption_of_a_small_sphere_in_water_um2_per_um3": {"400 to 700 nm": 19, "700 to 1350 nm": 5.1}, "mean_interband_ε2_from_800_to_2500_nm": 38}, "ground_state": {"method": "r²SCAN", "program": "dft", "energy_above_hull_meV_per_atom": 40, "magnetic_order": "none"}, "notes_on_the_results": {"notes": ["The free electrons' plasma energy is 3.91 eV (4.0 across c and 3.8 along c). The mean ε₁ first rises through zero at 0.70 eV, but with an ε₂ of 40 that is too damped to count as a plasmon. The lowest zero that is sharp, or has little loss, is the plasmon at 13.65 eV.", "Up to 8 eV, the mean ε₂ of the transitions between bands has a local peak of 49 at 1.0 eV. It is already over 1 at 0.3 eV, the lowest energy that is looked at, so no onset is given. A clear window, in which it stays under 1 just above the plasmon, is looked for only where the plasmon lies under 5 eV.", "At 633 nm, by axis, ε is −10 + 20i across c and 3.6 + 20i along c. Depending on the polarisation, it reflects 65% across c and 51% along c, a contrast of 14 points.", "The absorption of a small sphere of it in water has no strong, clear peak between 0.5 and 5 eV, but rises to 59 μm² per μm³ by 5 eV. The sphere's plasmon needs ε₁ near −3.5 and a small ε₂.", "From 4.79 eV to 5.37 eV, ε₁ is negative for one polarisation and positive for another, and that is the widest of several such stretches. But to count as hyperbolic it has to be larger in size than ε₂ in both, and no such range is 0.05 eV wide. Within that stretch it comes nearest at 5.28 eV, where ε is −1.2 + 7.2i across c and 1.5 + 8.6i along c."]}, "run_times": {"this_property": ["r²SCAN single point with independent-particle optics (12 atoms, 384 k-points, 167 bands, k·p interpolation between the k-points): 2.9 min on 4 vCPUs (Intel Xeon)."]}}